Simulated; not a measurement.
{"formula": "Ba4NiO6", "space_group": "R-3c", "property": "band gap", "method": {"name": "HSE06, without phonons or spin–orbit coupling, but for the values that name the coupling", "program": "dft", "known_error": "In our tests on eight compounds of Cr, Fe, Co or Ni without moments, HSE06's gap was always wider than the measured one, by 0.5 to 2.3 eV, about as much as it lay above plain r²SCAN's."}, "notes": ["If this gap lies between the filled and the empty d levels of Ni, HSE06 may overstate it, since in pyrite it sets such levels over 1 eV farther apart than GW does (Zhang and Jiang, 2021, Front. Chem. 9, 747972).", "Coordinates of k are in the reciprocal axes of the conventional cell."], "values": {"band_gap_eV": 2.51, "gap_type": "direct", "valence_top_at": "Γ", "conduction_bottom_at": "Γ", "least_direct_gap_eV": 2.51, "band_gap_with_spin_orbit_eV": 2.5}, "structure": {"cell": {"a": 10.082, "c": 12.657}, "sites": [["Ba", "6a", 0, 0, 0.25], ["Ba", "18e", 0.3706, 0, 0.25], ["Ni", "6b", 0, 0, 0], ["O", "36f", 0.0187, 0.1688, 0.4105]], "relaxed_in": "r²SCAN+U (U = 2.4 eV on Ni)", "starting_structure": "a guess, made by putting other elements into another crystal's structure, and relaxing or resizing it with learned potentials"}, "ground_state": {"method": "r²SCAN+U", "program": "dft", "energy_above_hull_meV_per_atom": 57, "band_gap_eV": 1.38, "magnetic_order": "none"}, "notes_on_the_results": {"notes": ["The conduction bands are as low at the zone-boundary point k = (0, 0.5, 1), to within 0.01 eV.", "The gap with spin–orbit coupling is HSE06's, less the 0.01 eV that the coupling takes from the gap in r²SCAN on this structure."]}, "run_times": {"this_property": ["HSE06 single point with band energies (22 atoms, 54 k-points, bands at 3 k-points): 47 s on 16 vCPUs (AMD EPYC).", "r²SCAN single point, 2 runs (22 atoms): 9 s (32 k-points) and 15 s (108 k-points) on 4 vCPUs (AMD EPYC).", "r²SCAN single point with band energies (22 atoms, 32 k-points, bands at 23 k-points): 8 s on 16 vCPUs (AMD EPYC).", "r²SCAN single point with band energies (22 atoms, 32 k-points, bands at 19 k-points): 19 s on 4 vCPUs (AMD EPYC).", "r²SCAN+SOC single point with band energies (22 atoms, 32 k-points, with a search for the band edges over many further k-points): 16 s on 16 vCPUs (AMD EPYC).", "Together these used 22 vCPU-minutes.", "Of these, the runs added for a hybrid functional (methods run: HSE06) used 13 vCPU-minutes.", "Of these, the runs added for a study of the band edges with spin–orbit coupling (methods run: r²SCAN, r²SCAN+SOC) used 9.3 vCPU-minutes.", "A calculation may also rest on runs that weren't added for it."]}}